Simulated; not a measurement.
{"formula": "K2MnCl2F2", "space_group": "I4/mmm", "property": "effective masses", "method": {"name": "r²SCAN+U without spin–orbit coupling or phonons, as the bare bands' conductivity masses, averaged over each edge's carriers at 300 K", "program": "The DFT code and BoltzTraP2 26.3.1"}, "notes": ["A carrier's mass is the harmonic mean over directions.", "The distance to the next band is the least at one k-point, among the states within 0.1 eV of the edge.", "The masses are averaged over magnetic domains.", "The moments are held in their order, which a real crystal may have lost at 300 K. Another order, even of nearly the same energy, can halve or double a heavy mass.", "These masses can depend strongly on the U, and with the same U two codes differed by a quarter in one of our tests. Real carriers in such a crystal may hop as small polarons, which are left out.", "The remaining notes are on the crystal's structure and ground state.", "In our tests on five chlorides and bromides, the gap in r²SCAN with a U was up to 1.5 eV too narrow. We have tested no fluoride, whose gap may be several eV too narrow.", "r²SCAN+U can choose the wrong magnetic order, or give one to a crystal that really has none."], "caution": "Some of these results are doubtful; see the notes after them.", "structure": {"cell": {"a": 4.322, "c": 15.424}, "sites": [["K", "4e", 0, 0, 0.3717], ["Mn", "2a", 0, 0, 0], ["Cl", "4e", 0, 0, 0.163], ["F", "4c", 0, 0.5, 0]], "relaxed_in": "r²SCAN+U (U = 1.7 eV on Mn)", "starting_structure": "a calculated one from the Alexandria database"}, "values": {"electron_mass_mₑ": 0.49, "electron_masses_by_direction_mₑ": {"in the ab plane": 0.51, "along c": 0.46}, "electron_density_of_states_mass_mₑ": 0.48, "effective_density_of_conduction_states_at_300_K_per_cm3": 8.4e+18, "distance_to_the_next_conduction_band_of_its_spin_eV": 0.37, "hole_mass_mₑ": 6.2, "hole_masses_by_direction_mₑ": {"in the ab plane": 11, "along c": 3.3}, "hole_density_of_states_mass_mₑ": 5.4, "effective_density_of_valence_states_at_300_K_per_cm3": 3.2e+20, "distance_to_the_next_valence_band_of_its_spin_eV": 0.3}, "ground_state": {"method": "r²SCAN+U", "program": "dft", "energy_above_hull_meV_per_atom": 0, "magnetic_order": "antiferromagnetic"}, "notes_on_the_results": {"notes": ["The magnetic cell is twice as large as the crystal's primitive cell. That folds the bands, so the next band can be the same one, brought from another wavevector."], "on_the_method": {"known_error": "We have no test on magnets or on bands as narrow as its holes', whose masses depend strongly on the functional and the U, and whose real carriers often hop as small polarons."}}, "run_times": {"this_property": ["r²SCAN+U single point with band energies, 6 runs (14 atoms, 144 k-points, spin-polarised): from 6 s (bands at 4 k-points) to 50 s (bands at 320 k-points) on 16 vCPUs, summing to 2.9 min.", "BoltzTraP2, band interpolation and Boltzmann transport (14 atoms, 8 bands, 269 irreducible k-points): 13 s on 4 vCPUs (AMD EPYC).", "Together these used 48 vCPU-minutes."]}}